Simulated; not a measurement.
{"material": "ZnO with Li on 4.17% of the cation sites and Y on 4.17% of the cation sites, stress-free", "wanted": "its permittivity, stiffness and piezoelectric constants", "series": ["ZnO with 2 Li on cation sites and 2 X on cation sites, in a cell of 48 formula units, stress-free: the element X changes", "ZnO with n Li on cation sites and n Y on cation sites, in a cell of 48 formula units, stress-free: the number n changes"], "method": "Plane-wave PAW DFT in our DFT code, at 0 K, in a neutral periodic cell of 48 formula units, Zn44Li2Y2O48, with a smooth cutoff centred at 570 eV (510 in HSE06). Structures were searched with the learned potential PET-MAD, and relaxed on the forces of r²SCAN+rVV10. The cations are in one fixed quasi-random arrangement. The cell's a and c are relaxed, and it keeps its hexagonal shape. Values in r²SCAN, PBEsol, LDA and HSE06 are each relaxed again in that functional, on its own lattice. Gaps are between the last filled and the first empty level on four k-points that include Γ, after a search for lower electronic states. Optical permittivities and Born charges are by perturbation theory, on k-points that our DFT code refines. The ions' harmonic response, the stiffness and the Berry phases are by finite differences on a shifted 2×2×2 k-mesh, and in HSE06 on those four points.", "definitions": "Permittivities are relative and at fixed strain, stiffnesses are at fixed field, and piezoelectric constants are the proper ones. All are those of one domain, with no part from moving walls, hopping defects or a change of phase. Axis 3 is c, from a cation to the anion that it bonds along c, and the tensors are averaged about it. d33f = e33/C33 and e31f = e31 − e33·C13/C33 are a clamped film's, kt² = e33²/(e33² + ε₀·ε33·C33), and the sound speed is the longitudinal one at open circuit. The effective polar frequency is that at which one vibration with all the Born charges' strength would give the ions' part of the permittivity. The shifts are means along axis 3, for a field or a strain along it, and linearity is tested only there. Coordinations are Hoppe's effective ones.", "known_errors": ["Mean errors of r²SCAN+rVV10 against measurements at room temperature, with marks that were set beforehand: undoped wurtzites' stiffness, 5% on 15 values (mark 10%); undoped wurtzites' piezoelectric constants, 17% on 6 values (mark 20%); undoped wurtzites' static permittivity, 8% on 5 values (mark 15%); d33 in wurtzite alloys other than AlScN, 57% on 4 values (mark 30%), which misses; their gain in d33, 37% on 6 changes with doping (mark 50%); wurtzites' optical permittivity, 12% on 11 values (mark 10%) and 37% on 5 changes with doping (mark 50%), which misses.", "For ZnO and its alloys alone, the sizes were off by these amounts: static permittivity +12 to +18% (2 values); constants e +9 to +43% (3 values); constants d +71 to +122% (2 values); stiffness −19 to +14% (5 values); optical permittivity +13 to +20% (7 values).", "Most alloys' measured values are films' or resonators', and laboratories differ by up to about half, so that error may not all be the method's. Strained films, GaN's piezoelectric constants and hosts other than AlN, GaN and ZnO weren't checked against measurements.", "Against denser k-meshes, in three alloys, the semilocal permittivities, stiffnesses and e33 moved by 0.2% at most, and the shears' e by under 2%.", "In 8 polar cells VASP, along our DFT code's patterns of shifts, differed on average by 12.6% in the ions' part of ε33, 1.2% in e33 and 0.3% in C33.", "In 12 nitride alloys, the standard deviation between two or three quasi-random arrangements was 0 to 8% in e33, 1 to 12% in d33f and 0 to 5% in ε33."], "phases": {"wurtzite": {"static_permittivity_33": {"r²SCAN+rVV10": 10.1, "r²SCAN": 10.21, "PBEsol": 11.12, "LDA": 10.45, "HSE06": 9.71}, "static_permittivity_11": {"r²SCAN+rVV10": 8.71, "r²SCAN": 8.81, "PBEsol": 9.74, "LDA": 9.19, "HSE06": 8.26}, "optical_permittivity_33": {"r²SCAN+rVV10": 4.28, "r²SCAN": 4.24, "PBEsol": 4.97, "LDA": 4.82, "HSE06": 3.72}, "optical_permittivity_11": {"r²SCAN+rVV10": 4.23, "r²SCAN": 4.18, "PBEsol": 4.9, "LDA": 4.76, "HSE06": 3.67}, "e33_C_per_m2": {"r²SCAN+rVV10": 1.59, "r²SCAN": 1.5, "PBEsol": 1.46, "LDA": 1.55, "HSE06": 1.38}, "e31_C_per_m2": {"r²SCAN+rVV10": -0.71, "r²SCAN": -0.67, "PBEsol": -0.67, "LDA": -0.72, "HSE06": -0.6}, "e15_C_per_m2": {"r²SCAN+rVV10": -0.52, "r²SCAN": -0.49, "PBEsol": -0.49, "LDA": -0.53, "HSE06": -0.43}, "d33_pm_per_V": {"r²SCAN+rVV10": 19.2, "r²SCAN": 17.3, "PBEsol": 17.1, "LDA": 17.4, "HSE06": 14.5}, "d31_pm_per_V": {"r²SCAN+rVV10": -9.0, "r²SCAN": -8.1, "PBEsol": -8.1, "LDA": -8.3, "HSE06": -6.6}, "d15_pm_per_V": {"r²SCAN+rVV10": -14.9, "r²SCAN": -13.4, "PBEsol": -14.1, "LDA": -14.7, "HSE06": -10.5}, "d33f_pm_per_V": {"r²SCAN+rVV10": 8.47, "r²SCAN": 8.02, "PBEsol": 7.92, "LDA": 7.68, "HSE06": 7.37}, "e31f_C_per_m2": {"r²SCAN+rVV10": -1.66, "r²SCAN": -1.53, "PBEsol": -1.5, "LDA": -1.62, "HSE06": -1.34}, "thickness_coupling_kt2_percent": {"r²SCAN+rVV10": 13.1, "r²SCAN": 11.8, "PBEsol": 10.5, "LDA": 11.4, "HSE06": 10.6}, "C33_GPa": {"r²SCAN+rVV10": 187, "r²SCAN": 187, "PBEsol": 184, "LDA": 201, "HSE06": 187}, "C11_GPa": {"r²SCAN+rVV10": 195, "r²SCAN": 194, "PBEsol": 188, "LDA": 204, "HSE06": 197}, "C12_GPa": {"r²SCAN+rVV10": 125, "r²SCAN": 119, "PBEsol": 115, "LDA": 129, "HSE06": 112}, "C13_GPa": {"r²SCAN+rVV10": 112, "r²SCAN": 107, "PBEsol": 104, "LDA": 118, "HSE06": 100}, "C44_GPa": {"r²SCAN+rVV10": 35, "r²SCAN": 37, "PBEsol": 34, "LDA": 36, "HSE06": 41}, "sound_speed_along_c_km_per_s": {"r²SCAN+rVV10": 6.2, "r²SCAN": 6.18, "PBEsol": 6.08, "LDA": 6.27, "HSE06": 6.18}, "gap_eV": {"r²SCAN+rVV10": 1.36, "r²SCAN": 1.41, "PBEsol": 0.89, "LDA": 0.97, "HSE06": 2.64}, "lattice_constants_A": {"r²SCAN+rVV10": [3.248, 5.183], "r²SCAN": [3.259, 5.201], "PBEsol": [3.251, 5.204], "LDA": [3.209, 5.143], "HSE06": [3.271, 5.214]}, "what_explains_them_in_r²SCAN+rVV10": {"c_over_a": 1.596, "mean_u": 0.3827, "least_and_most_buckling_of_a_column_A": [0.48, 0.63], "volume_per_cation_site_A3": 23.68, "density_g_per_cm3": 5.603, "by_element": {"Zn": {"coordination": 4.0, "bond_A": 1.968, "bader_charge_e": 1.28, "born_charge_11_33_e": [2.07, 2.12], "shift_against_O_pm_per_MV_per_cm": 0.33, "shift_against_O_pm_per_percent_of_strain": 1.36}, "Li": {"coordination": 4.0, "bond_A": 1.976, "bader_charge_e": 0.89, "born_charge_11_33_e": [1.04, 1.07], "shift_against_O_pm_per_MV_per_cm": 0.3, "shift_against_O_pm_per_percent_of_strain": 1.25}, "Y": {"coordination": 4.0, "bond_A": 2.136, "bader_charge_e": 2.15, "born_charge_11_33_e": [3.37, 3.57], "shift_against_O_pm_per_MV_per_cm": 0.82, "shift_against_O_pm_per_percent_of_strain": 4.29}, "O": {"coordination": 4.0, "bond_A": 1.974, "bader_charge_e": -1.3, "born_charge_11_33_e": [-2.08, -2.13]}}, "effective_polar_frequency_11_33_per_cm": [400, 359], "ions'_part_of_the_permittivity_33": {"linear": 5.82, "between fields of ±1 MV/cm": 5.82}, "with_the_ions_clamped": {"e33_C_per_m2": -0.65, "C33_GPa": 297}, "ions'_part_of_e33_C_per_m2": {"linear": 2.24, "between strains of ±0.5%": 2.24}}}}, "changes": {"from": "ZnO, stress-free", "the wurtzite phase's static permittivity along c": {"r²SCAN+rVV10": 0.58, "r²SCAN": 0.56, "PBEsol": 0.26, "LDA": 0.34, "HSE06": 0.67, "methods_agree_on_the_sign": "yes"}, "the wurtzite phase's e33, in C/m²": {"r²SCAN+rVV10": 0.26, "r²SCAN": 0.24, "PBEsol": 0.21, "LDA": 0.23, "HSE06": 0.22, "methods_agree_on_the_sign": "yes"}, "the wurtzite phase's d33 with its plane clamped, in pm/V": {"r²SCAN+rVV10": 2.52, "r²SCAN": 2.31, "PBEsol": 2.17, "LDA": 2.17, "HSE06": 2.07, "methods_agree_on_the_sign": "yes"}, "the wurtzite phase's thickness coupling kt², in %": {"r²SCAN+rVV10": 4.5, "r²SCAN": 4.0, "PBEsol": 3.6, "LDA": 3.9, "HSE06": 3.5, "methods_agree_on_the_sign": "yes"}, "the wurtzite phase's C33, in GPa": {"r²SCAN+rVV10": -36, "r²SCAN": -34, "PBEsol": -33, "LDA": -38, "HSE06": -32, "methods_agree_on_the_sign": "yes"}}, "r²SCAN+rVV10_structure_of_the_wurtzite_phase": {"cell_A": [[9.745, 0.0, 0.0], [0.0, 11.253, 0.0], [0.0, 0.0, 10.367]], "fractional_positions": {"Zn": "0.0020 0.0012 0.9973; 0.1678 0.2479 0.9972; 0.0023 0.1661 0.2494; 0.1604 0.4136 0.2433; 0.0018 0.9981 0.4999; 0.1642 0.2399 0.5007; 0.0002 0.1665 0.7481; 0.1673 0.4153 0.7587; 0.9981 0.5011 0.0009; 0.1646 0.7530 0.9988; 0.0067 0.6678 0.2552; 0.1679 0.9206 0.2533; 0.9944 0.4988 0.5039; 0.1655 0.7606 0.5022; 0.0018 0.6660 0.7492; 0.1705 0.9200 0.7453; 0.3317 0.0022 0.9954; 0.4981 0.2481 0.9929; 0.3314 0.1655 0.2536; 0.5035 0.4030 0.2416; 0.5041 0.2397 0.5032; 0.3364 0.1670 0.7423; 0.3352 0.4987 0.0054; 0.4940 0.7566 0.9918; 0.3264 0.6731 0.2466; 0.4932 0.9269 0.2547; 0.4997 0.7618 0.5102; 0.3321 0.6659 0.7566; 0.4965 0.9233 0.7451; 0.6660 0.0010 0.9986; 0.8338 0.2478 0.9979; 0.6673 0.1630 0.2473; 0.8369 0.4082 0.2512; 0.6663 0.9988 0.4997; 0.8330 0.2480 0.5002; 0.6632 0.1700 0.7478; 0.8322 0.4155 0.7500; 0.6648 0.4918 0.9883; 0.8401 0.7547 0.9935; 0.8387 0.9241 0.2517; 0.6723 0.4952 0.5153; 0.8348 0.7505 0.5092; 0.6653 0.6648 0.7588; 0.8327 0.9196 0.7495", "Li": "0.3331 0.0032 0.4998; 0.4998 0.4141 0.7600", "Y": "0.3360 0.4944 0.4961; 0.6660 0.6668 0.2422", "O": "0.0025 0.0020 0.1876; 0.1666 0.2494 0.1878; 0.9966 0.1639 0.4392; 0.1511 0.4086 0.4354; 0.9995 0.9999 0.6904; 0.1653 0.2524 0.6907; 0.0005 0.1670 0.9386; 0.1662 0.4179 0.9491; 0.9961 0.5028 0.1926; 0.1639 0.7537 0.1894; 0.0007 0.6661 0.4455; 0.1662 0.9201 0.4396; 0.0013 0.4989 0.6933; 0.1676 0.7498 0.6920; 0.0013 0.6659 0.9399; 0.1661 0.9167 0.9376; 0.3301 0.0026 0.1855; 0.4996 0.2406 0.1853; 0.3338 0.1722 0.4400; 0.5196 0.4082 0.4331; 0.3324 0.0017 0.6877; 0.5005 0.2532 0.6898; 0.3315 0.1668 0.9353; 0.4957 0.4153 0.9476; 0.3353 0.5005 0.2064; 0.4864 0.7603 0.1850; 0.3352 0.6782 0.4390; 0.5020 0.9188 0.4405; 0.3311 0.5007 0.6999; 0.4999 0.7502 0.6993; 0.3307 0.6655 0.9471; 0.4999 0.9205 0.9373; 0.6673 0.9957 0.1896; 0.8346 0.2457 0.1888; 0.6709 0.1636 0.4371; 0.8325 0.4158 0.4408; 0.6677 0.0015 0.6902; 0.8338 0.2499 0.6899; 0.6676 0.1664 0.9392; 0.8363 0.4149 0.9408; 0.6697 0.4856 0.1840; 0.8482 0.7576 0.1873; 0.6645 0.6648 0.4511; 0.8336 0.9130 0.4414; 0.6662 0.5012 0.7008; 0.8319 0.7497 0.6983; 0.6669 0.6676 0.9576; 0.8338 0.9195 0.9401"}}, "run_times": ["one phase's search with PET-MAD, and its r²SCAN+rVV10 relaxations in our DFT code, 2 runs (96 atoms): 195 to 206 s each on 8 vCPUs (Intel Xeon).", "r²SCAN+rVV10 relaxations and responses to fields and strains, for 1 phase, in our DFT code (96 atoms): 4,208 s on 16 vCPUs (AMD EPYC).", "the phases relaxed again in r²SCAN, in our DFT code, with steps from PET-MAD (96 atoms): 56 s on 8 vCPUs (Intel Xeon).", "r²SCAN relaxations and responses to fields and strains, for 1 phase, in our DFT code (96 atoms): 2,869 s on 16 vCPUs (AMD EPYC).", "the phases relaxed again in PBEsol, in our DFT code, with steps from PET-MAD (96 atoms): 63 s on 8 vCPUs (Intel Xeon).", "PBEsol relaxations and responses to fields and strains, for 1 phase, in our DFT code (96 atoms): 3,941 s on 16 vCPUs (Intel Xeon).", "the phases relaxed again in LDA, in our DFT code, with steps from PET-MAD (96 atoms): 55 s on 8 vCPUs (Intel Xeon).", "LDA relaxations and responses to fields and strains, for 1 phase, in our DFT code (96 atoms): 6,977 s on 16 vCPUs (Intel Xeon).", "HSE06 relaxations and responses to fields and strains, for 1 phase, in our DFT code (96 atoms): 225 s on one H100."]}